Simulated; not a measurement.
{"formula": "KCu2Sc3Se6", "space_group": "C2/m", "property": "orbital make-up of the electronic states", "method": {"name": "r²SCAN, with Löwdin's projections of the states", "program": "our DFT code", "known_error": "In our tests on 61 crystals, our DFT code and VASP agreed within 0.05 eV on a centre and 1 point on a share nine times in ten, but another choice of orbitals often changes a share by 10 to 60% of itself, and typically moves a centre by 0.1 eV, or by 0.3 for an early metal's d and 0.7 for a metal's p."}, "notes": ["Our DFT code projects the states on free atoms' orbitals, made orthogonal by Löwdin's method, and our own script averages over energy, so counts and shares are approximate.", "A shell's centre is the mean energy of the middle 80% of its filled states, over all its element's atoms, and its marks are the means around their 10% and 90% points. Its count includes its share of the bonds, so a formally empty shell has one too.", "Energies are from the valence-band top, and states are counted down to −12 eV, or −17 for K 3p, Sc 3d and Se 4p. A shell may have gaps between its marks, so its centre is a mean and needn't be a level. Weight in a distant band can pull a mark far out, and the centre too.", "The shares of the highest filled and the lowest empty state are means over any states that are degenerate with them. Those within 0.3 eV can differ, since a flatter band nearby can outweigh that state.", "The rest of the states lies in shells that aren't named, such as most elements' outer s, or in no orbital, as between the atoms. Most metals' empty p shells aren't projected on, so their neighbours' counts and shares take in part of that weight.", "The d shell of Sc is wide enough to take in part of the neighbours' states, so its weight in the filled states can be too high.", "These states are calculated without spin–orbit coupling, which would split Se 4p.", "The remaining notes are on the crystal's structure and ground state.", "r²SCAN puts Cu's and Ag's filled d levels too high, so such a compound's gap is typically 0.6 to 1.1 eV too narrow, and can close."], "structure": {"cell": {"a": 16.455, "b": 3.884, "c": 9.844, "beta": 114.31}, "sites": [["K", "2a", 0, 0, 0], ["Cu", "4i", 0.2816, 0, 0.0843], ["Sc", "2c", 0, 0, 0.5], ["Sc", "4i", 0.2827, 0, 0.3617], ["Se", "4i", 0.1427, 0, 0.4339], ["Se", "4i", 0.3014, 0, 0.8546], ["Se", "4i", 0.4262, 0, 0.2954]], "relaxed_in": "r²SCAN", "starting_structure": "a calculated one from the Open Quantum Materials Database"}, "values": {"filled_shells": {"K 3p": {"electrons_per_atom": 6.0, "centre_eV": -14.8, "lower_mark_eV": -14.9, "upper_mark_eV": -14.7}, "Cu 3d": {"electrons_per_atom": 9.7, "centre_eV": -2.11, "lower_mark_eV": -3.7, "upper_mark_eV": -0.8}, "Sc 3d": {"electrons_per_atom": 1.7, "centre_eV": null, "lower_mark_eV": null, "upper_mark_eV": -1.1}, "Se 4p": {"electrons_per_atom": 4.8, "centre_eV": -2.94, "lower_mark_eV": -4.7, "upper_mark_eV": -1.0}}, "shares_within_0.3_eV_of_the_valence_band_top_percent": {"Se 4p": 62, "Cu 3d": 30, "Sc 3d": 6, "the rest": 2}, "shares_within_0.3_eV_of_the_conduction_band_bottom_percent": {"Sc 3d": 81, "Se 4p": 9, "Cu 3d": 2, "the rest": 8}, "shares_of_the_highest_filled_state_percent": {"Se 4p": 73, "Cu 3d": 25, "Sc 3d": 1, "the rest": 1}, "shares_of_the_lowest_empty_state_percent": {"Sc 3d": 79, "Se 4p": 8, "Cu 3d": 3, "the rest": 10}}, "ground_state": {"method": "r²SCAN", "program": "our DFT code", "energy_above_hull_meV_per_atom": 13, "magnetic_order": "none"}, "notes_on_the_results": {"notes": ["Part of Sc 3d lies far down, among the s bands, which pull its lower mark down to −8.7 eV, and can pull its centre too, which comes out at −2.93 eV, so neither is given as a value.", "The highest energy at which K 3p holds most of the states is −14.73 eV, and the next band begins 0.75 eV above that."]}, "run_times": {"this_property": ["Our DFT code, r²SCAN single point with density of states (12 atoms, 256 k-points, 1,575-point k-mesh for the density of states): 1.9 min on 16 vCPUs (Intel Xeon)."]}}